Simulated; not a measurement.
{"series": "Capture at the levels of Al_C–v_C in diamond", "what_changes": "the charge", "about": "These values are gathered from the members' own records, and the series may have further members that aren't given here. A pair of members is compared in the methods that have both. The methods disagree on it if two put it in opposite orders, each by more than any stated margin, and it's otherwise too close to tell if one is within that margin. Signs are counted likewise. A percentage is null where the mean size is within the margin. Agreement between methods doesn't show that they're right.", "quantities": [{"quantity": "the level above the valence band, in eV", "methods_and_checks": ["DFT, in supercells of 120 to 224 sites, with the screened hybrid HSE06, r²SCAN with 1/ε∞ of exact exchange (DD-r²SCAN), the middle-range hybrid HISS and plain r²SCAN. Each has its own band edges and its own curves, along the line between the two charges' minima. A small v is a vacancy. HSE06's levels passed their lab check, missing 55 measured ones, mostly in Si, Ge and GaN, by 0.13 eV on average (10% of the gap), while HISS's and r²SCAN's failed it. HSE06's differences within a host missed by 0.14 eV, nearly their own mean size, its only three in oxides were about 0.4 eV too shallow, and no gate oxide or silicon nitride was checked."], "members": [{"member": "(+1/0)", "HSE06": 0.67, "DD-r²SCAN": 0.78, "HISS": 0.87, "r²SCAN": 0.32}, {"member": "(0/-1)", "HSE06": 1.35, "DD-r²SCAN": 1.47, "HISS": 1.6, "r²SCAN": 1.01}, {"member": "(-1/-2)", "HSE06": 2.84, "DD-r²SCAN": 2.94, "HISS": 3.14, "r²SCAN": 2.41}, {"member": "(-2/-3)", "note": "Its own record has further notes.", "HSE06": 3.69, "DD-r²SCAN": 3.77, "HISS": 3.93, "r²SCAN": 3.29}], "agreement": {"margin": 0.03, "all methods": {"on_each_member's_sign": {"agree": 4, "disagree": 0}, "on_each_pair's_order": {"agree": 6, "disagree": 0}}, "DD-r²SCAN against HSE06": {"on_each_member's_sign": {"agree": 4, "disagree": 0}, "on_each_pair's_order": {"agree": 6, "disagree": 0}, "mean_difference": 0.103, "mean_absolute_difference_as_percent_of_the_mean_size": 4.8, "mean_absolute_difference_in_changes_between_members_as_percent_of_their_mean_size": 1.2}, "HISS against HSE06": {"on_each_member's_sign": {"agree": 4, "disagree": 0}, "on_each_pair's_order": {"agree": 6, "disagree": 0}, "mean_difference": 0.248, "mean_absolute_difference_as_percent_of_the_mean_size": 11.6, "mean_absolute_difference_in_changes_between_members_as_percent_of_their_mean_size": 2.9}, "r²SCAN against HSE06": {"on_each_member's_sign": {"agree": 4, "disagree": 0}, "on_each_pair's_order": {"agree": 6, "disagree": 0}, "mean_difference": -0.38, "mean_absolute_difference_as_percent_of_the_mean_size": 17.8, "mean_absolute_difference_in_changes_between_members_as_percent_of_their_mean_size": 3.0}}}, {"quantity": "the mean of the two charges' relaxation energies, in eV", "methods_and_checks": ["DFT, in supercells of 120 to 224 sites, with the screened hybrid HSE06, r²SCAN with 1/ε∞ of exact exchange (DD-r²SCAN), the middle-range hybrid HISS and plain r²SCAN. Each has its own band edges and its own curves, along the line between the two charges' minima. A small v is a vacancy. These missed their lab check: 20 in HSE06, mostly in GaN, were too large by 0.17 eV on average (53% of their mean), as an offset and not a factor, though changes within a host were good to 28%."], "members": [{"member": "(+1/0)", "HSE06": 0.14, "DD-r²SCAN": 0.18, "HISS": 0.27, "r²SCAN": 0.04}, {"member": "(0/-1)", "note": "r²SCAN's rests on an extended curve.", "HSE06": 0.13, "DD-r²SCAN": 0.2, "HISS": 0.35, "r²SCAN": 0.04}, {"member": "(-1/-2)", "note": "r²SCAN's rests on an extended curve.", "HSE06": 0.06, "DD-r²SCAN": 0.1, "HISS": 0.2, "r²SCAN": 0.03}, {"member": "(-2/-3)", "note": "Its own record has further notes. r²SCAN's rests on an extended curve.", "HSE06": 0.06, "DD-r²SCAN": 0.06, "HISS": 0.18, "r²SCAN": 0.03}], "agreement": {"margin": 0.03, "all methods": {"on_each_member's_sign": {"agree": 2, "disagree": 0, "too_close_to_tell": 2}, "on_each_pair's_order": {"agree": 0, "disagree": 0, "too_close_to_tell": 6}}, "DD-r²SCAN against HSE06": {"on_each_member's_sign": {"agree": 4, "disagree": 0}, "on_each_pair's_order": {"agree": 4, "disagree": 0, "too_close_to_tell": 2}, "mean_difference": 0.0375, "mean_absolute_difference_as_percent_of_the_mean_size": 38.5, "mean_absolute_difference_in_changes_between_members_as_percent_of_their_mean_size": 67.7}, "HISS against HSE06": {"on_each_member's_sign": {"agree": 4, "disagree": 0}, "on_each_pair's_order": {"agree": 4, "disagree": 0, "too_close_to_tell": 2}, "mean_difference": 0.152, "mean_absolute_difference_as_percent_of_the_mean_size": 156.4, "mean_absolute_difference_in_changes_between_members_as_percent_of_their_mean_size": 100.0}, "r²SCAN against HSE06": {"on_each_member's_sign": {"agree": 2, "disagree": 0, "too_close_to_tell": 2}, "on_each_pair's_order": {"agree": 0, "disagree": 0, "too_close_to_tell": 6}, "mean_difference": -0.0625, "mean_absolute_difference_as_percent_of_the_mean_size": 64.1, "mean_absolute_difference_in_changes_between_members_as_percent_of_their_mean_size": 87.1}}}]}